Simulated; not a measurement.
{"step": "HCOOH* → HCO* + OH*", "covered_by": "Me-amd*, 4 in the cell, or 2.5 a nm²", "abbreviations": {"Me-amd": "N,N'-dimethylacetamidinate, C4H9N2"}, "face": "Rh(111)", "about": "Part of a network of reactions for the thermal atomic layer deposition of Rh on itself. The slab was cut from the crystal at rev-vdW-DF2's lattice (a = 3.811 Å), and is 6.6 Å thick, with its lowest 50% of atoms held. In rev-vdW-DF2's tests of this slab with Cl, CO and an adatom, a finer k-mesh than the energies' moved an energy of adsorption by up to 0.01 eV (0.6%), a wider cell (where the site was the same) by 0.04 eV (2.1%), and more held layers by 0.06 eV (3.0%), where the percentages are of those energies' mean size. The clean slab has no moment in rev-vdW-DF2, but r²SCAN+rVV10 has a magnetic state that is 3 meV an atom lower, which isn't used.", "method": "Plane-wave PAW DFT in our DFT code. rev-vdW-DF2 made the structures and vibrations, from starts that learned potentials proposed, and r²SCAN+rVV10, optB88-vdW and RPBE are single points on those structures. optB88-vdW is close kin to rev-vdW-DF2, so their agreement shows little. RPBE has no dispersion, so it binds large fragments too weakly, to the slab and to each other. A star marks what is adsorbed. Energies are electronic, with no zero-point energy unless they say so. PET-MAD ran with D3 dispersion. The slab is Rh100, with its lowest 50 atoms held, in a cell of 1.57 nm² by 25 Å, with a dipole correction. Its k-mesh is 2×2 shifted for structures and 3×3 for energies, which are extrapolated from a Gaussian smearing of 0.2 eV. Each energy had a search for lower electronic states. rev-vdW-DF2's also tested for a magnet, and the other methods have spin only where it found one. In a bond or a structure the slab's atoms are marked (s) and the layer's (l), and z is from the slab's highest atom under the layer alone. Atoms count as bonded within 1.22 times the sum of their covalent radii plus 0.1 Å, and hollows of different stacking aren't told apart. Wavenumbers are with the slab held still, so by the reduced mass the stretch of a bond to one of its atoms is too low, by up to about half where that atom is much the lighter. The layer is held still too, so the stretch of a heavy atom's bond to one of its light atoms can be several times too low. The layer's copies are spectators, and whatever the equation names is added to them. Every structure has that same count, which stay whole on the slab but are arranged anew, and its energy is taken against the layer alone, as its own search arranged it, which needn't be the lowest way. What is added can squeeze the spectators into the rest of a small cell, which can cost more than on a wide face at this coverage. Only a metal atom that is added, bare or in a complex, may bond to spectators, and not if one of its ligands is their like. Any other bond to one counts as another species, and so as another step. Whether such a layer would form, or last at a process's temperature, isn't tested here. Each reactant and product is at its lowest found, in a cell of its own with the whole layer.", "the_layer_alone_in_rev-vdW-DF2": {"copies_by_their_bonds": {"N to 1 Rh (×2)": 4}}, "search": "The learned potential PET-MAD began 18 scans and 40 guesses with the bonds half made, tried tops in 64 further arrangements of the spectators, and refined the lowest. DFT tried 3 of its lowest paths, and a lower one may exist. Moves between sites, of the spectators too, are taken to be faster than the step.", "known_errors": ["Against 15 barriers of small molecules on Ru, Rh, Ir and NiAl, derived from measurements (three are those of functionals that match molecular beams, one of them RPBE), the mean absolute error was 0.41 eV (46% of the mean size) in rev-vdW-DF2, 0.50 (55%) in r²SCAN+rVV10, 0.35 (39%) in optB88-vdW and 0.16 (18%) in RPBE. On average rev-vdW-DF2 put the 7 from the gas 0.56 eV (77%) too low, the 5 splittings on the surface 0.29 eV (31%) too low and the 3 recombinations 0.28 eV (22%) too high. In rev-vdW-DF2, 29 differences between them of over 0.2 eV (0.87 on average) were 58% off, and 86% had the right sign. So rev-vdW-DF2 missed our pass mark (0.2 eV and 25%, with differences under 50% off and 85% right in sign). RPBE met it. Trends between faces are barely tested. No measured case had a halogen, a precursor or a large ligand, or was on Mo or a silicide.", "That check is of clean faces. Among spectators only two values were checked, water's binding among O on Ru and CO's barrier to burning among O on Rh (with 0.44 of a layer, against the measured 0.5), and the mean absolute error was 0.18 eV (20% of the mean size) in rev-vdW-DF2, 0.33 (37%) in r²SCAN+rVV10, 0.18 (21%) in optB88-vdW and 0.27 (30%) in RPBE. These are too few for a pass.", "A lower arrangement may exist. A fragment that is no step's reactant has seldom had such a start.", "Of 161 random states and tops on covered faces, a search twice as long from another seed found one lower by over 0.1 eV for 29 (18%), by 1.12 eV at most, and only a higher one for 25. It found one for 1 of the 2 that had none.", "In 14 random cases with no spin in the narrower cells, VASP's r²SCAN+rVV10 gave the saddles' heights over their two ends within 0.008 eV of this program's on average (1.0% of their mean size), and 0.04 eV at worst."], "outcome": "The top is a saddle that was converged on DFT's forces, with a negative curvature along its mode. DFT relaxations from its two sides gave the structures before and after it. Those could stop at 0.05 eV/Å, so either may be a shelf and no true minimum.", "top_above_the_reactants_eV": {"covered": {"rev-vdW-DF2": 0.55, "r²SCAN+rVV10": 0.35, "optB88-vdW": 0.55, "RPBE": 1.18, "range": "0.83 eV, 126% of their mean size (0.20 eV without RPBE)"}}, "top_above_the_free_molecule_eV": {"covered": {"rev-vdW-DF2": -0.33, "r²SCAN+rVV10": -0.64, "optB88-vdW": -0.44, "RPBE": 0.99, "range": "1.63 eV, 272% of their mean size (0.31 eV without RPBE)", "signs": "differ, but only by RPBE's"}, "clean": {"rev-vdW-DF2": -0.22, "r²SCAN+rVV10": -0.48, "optB88-vdW": -0.27, "RPBE": 0.71}}, "top_above_the_products_eV": {"covered": {"rev-vdW-DF2": 0.62, "r²SCAN+rVV10": 0.66, "optB88-vdW": 0.58, "RPBE": 0.66, "range": "0.08 eV, 13% of their mean size (0.08 eV without RPBE)"}}, "reaction_energy_eV": {"covered": {"rev-vdW-DF2": -0.07, "r²SCAN+rVV10": -0.31, "optB88-vdW": -0.02, "RPBE": 0.51, "range": "0.82 eV, 360% of their mean size (0.29 eV without RPBE)", "signs": "differ, but only by RPBE's"}}, "rise_of_the_top_from_the_clean_face_eV": {"rev-vdW-DF2": -0.12, "r²SCAN+rVV10": -0.15, "optB88-vdW": -0.16, "RPBE": 0.28, "range": "0.44 eV, 248% of their mean size (0.04 eV without RPBE)", "signs": "differ, but only by RPBE's"}, "rates": {"about": "By transition-state theory, at kT/h over the highest in free energy of the top and the two sides, with no tunnelling, diffusion or count of equivalent paths. Where two fragments meet, a constant is per site, and is to be multiplied by both coverages. The adsorbate's atoms vibrate harmonically on a rigid slab, with imaginary modes and those under 50 cm⁻¹ raised to that, which understates the entropy of what is loosely bound. They leave out the layer's own vibrations and the entropy of its arrangements.", "°C": [200, 300, 400], "forward": {"rev-vdW-DF2_zero_point_change_to_the_top_eV": -0.05, "rev-vdW-DF2_prefactor_over_the_top_at_300_°C_per_s": "8.7e+10", "log10_rate_constant_per_s": {"rev-vdW-DF2": [5.6, 6.5, 7.2], "r²SCAN+rVV10": [7.8, 8.3, 8.8], "optB88-vdW": [5.6, 6.5, 7.2], "RPBE": [-1.0, 1.1, 2.6], "range": [8.8, 7.2, 6.2], "range_without_RPBE": [2.2, 1.8, 1.6]}}, "backward": {"rev-vdW-DF2_zero_point_change_to_the_top_eV": 0.02, "rev-vdW-DF2_prefactor_over_the_top_at_300_°C_per_s": "5.4e+12", "log10_rate_constant_per_s": {"rev-vdW-DF2": [5.9, 7.1, 7.9], "r²SCAN+rVV10": [5.5, 6.8, 7.7], "optB88-vdW": [6.4, 7.5, 8.3], "RPBE": [5.4, 6.7, 7.6], "range": [1.0, 0.8, 0.7], "range_without_RPBE": [0.9, 0.7, 0.6]}}, "from_the_gas": {"about": "Of an ideal gas that is trapped at every collision, and then either leaves or takes this step, on 15 sites a nm². It assumes a free way to where the path begins, which may be a ready hole in the layer, so the real chance may be orders of magnitude lower.", "collisions_per_site_and_s_at_10_Pa": [12000.0, 11000.0, 10000.0], "log10_chance_per_collision_if_the_way_in_is_free": {"rev-vdW-DF2": [-0.8, -1.4, -1.7], "r²SCAN+rVV10": [0.0, 0.0, -0.1], "optB88-vdW": [-0.2, -0.6, -1.0], "RPBE": [-14.8, -12.9, -11.6], "range": [14.8, 12.9, 11.5], "range_without_RPBE": [0.8, 1.4, 1.6]}}}, "in_rev-vdW-DF2": {"apart": {"HCOOH*": "no bond to the slab", "HCO*": "C to 2 Rh; O to 1 Rh", "OH*": "O to 2 Rh"}, "along_the_path": {"before": {"eV_against_the_top_on_the_structures_mesh": -0.26, "parting_C2–O4_Å": 1.49, "bonded": "O to 1 Rh (×2); C to 1 Rh"}, "top": {"eV_against_the_top_on_the_structures_mesh": 0.0, "parting_C2–O4_Å": 2.13, "bonded": "O to 1 Rh (×2); C to 1 Rh"}, "after": {"eV_against_the_top_on_the_structures_mesh": -0.02, "parting_C2–O4_Å": 2.48, "bonded": "O to 1 Rh (×2); C to 1 Rh"}}, "at_the_top": {"bonds_to_the_slab_Å": {"O1–Rh(s)": [2.21], "C2–Rh(s)": [1.96], "O4–Rh(s)": [2.06]}, "own_bonds_Å": {"O1–C2": 1.26, "C2–H3": 1.11, "O4–H5": 0.98}, "bader_charge_e": -0.7, "bader_charges_e": {"O1": -1.09, "C2": 0.77, "H3": 0.06, "O4": -0.95, "H5": 0.51}, "work_function_eV": {"the_layer_alone": 3.09, "with_it": 3.17}, "wavenumbers_cm-1": "147i 135 161 181 307 353 388 542 582 753 815 1142 1350 2866 3601", "to_the_nearest_spectators_Å": ["O1–H(l) 2.51", "H3–C(l) 2.67", "O4–C(l) 2.77"], "structure_Å": "O1 0.00 0.00 1.98; C2 -0.25 -1.23 1.81; H3 -0.56 -1.85 2.67; O4 1.73 -1.97 1.99; H5 2.08 -1.10 2.27; Rh(s) 0.67 0.44 -0.08; Rh(s) -0.62 -1.90 0.00; Rh(s) 2.03 -1.95 -0.05; H(l) 1.82 1.17 3.25; C(l) -2.86 -3.20 2.67; C(l) 4.12 -3.20 2.66"}}, "notes": ["Some of the clean face's values are from a cell of another width."], "doubts": ["The barrier to getting through the layer from the gas has no estimate here, and may be what limits this step."], "run_times": ["a search for a fragment's layers with the learned potential PET-MAD (220 atoms): 6,507 s on 16 vCPUs (AMD EPYC).", "anneals by molecular dynamics, and relaxations with a learned potential, and not DFT (160 atoms): 91 s on one shared H100.", "relaxations with a learned potential, and not DFT (160 atoms): 2 s on one shared H100.", "rev-vdW-DF2 relaxation of a slab in our DFT code, 4 runs (160 atoms): 304 to 665 s each on 16 vCPUs (AMD EPYC).", "rev-vdW-DF2 single point on a slab in our DFT code, with a search for lower electronic states, 3 runs (160 to 165 atoms): 145 to 1,410 s each on 16 vCPUs (AMD EPYC, Intel Xeon).", "a search for a fragment's poses with the learned potential PET-MAD (105 atoms): 525 s on 16 vCPUs (AMD EPYC).", "a search for a step's saddles with the learned potential PET-MAD, 2 runs (105 to 165 atoms): 1,330 to 2,257 s each on 16 vCPUs (AMD EPYC).", "a search for a fragment's poses among spectators with the learned potential PET-MAD (165 atoms): 1,336 s on 16 vCPUs (Intel Xeon).", "rev-vdW-DF2 search for a saddle and its ends in our DFT code, with the learned potential PET-MAD choosing the steps (165 atoms): 2,488 s on 16 vCPUs (Intel Xeon).", "r²SCAN+rVV10 single point on a slab in our DFT code, with a search for lower electronic states, 2 runs (160 to 165 atoms): 376 to 426 s each on 16 vCPUs (AMD EPYC).", "optB88-vdW single point on a slab in our DFT code, with a search for lower electronic states, 2 runs (160 to 165 atoms): 123 to 150 s each on 16 vCPUs (AMD EPYC, Intel Xeon).", "RPBE single point on a slab in our DFT code, with a search for lower electronic states, 2 runs (160 to 165 atoms): 136 to 175 s each on 16 vCPUs (AMD EPYC, Intel Xeon).", "rev-vdW-DF2 force constants of an adsorbate by finite differences in our DFT code (165 atoms): 1,270 s on 16 vCPUs (AMD EPYC)."]}